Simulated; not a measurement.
{"formula": "Tl2BaO4", "space_group": "Fd-3m", "property": "effective masses", "method": {"name": "r²SCAN without spin–orbit coupling or phonons, as the bare bands' conductivity masses, averaged over each edge's carriers at 300 K", "program": "The DFT code and BoltzTraP2 26.3.1"}, "notes": ["The distance to the next band is the least at one k-point, among the states within 0.1 eV of the edge."], "caution": "Some of these results are doubtful; see the notes after them.", "values": {"electron_mass_mₑ": 0.37, "electron_density_of_states_mass_mₑ": 0.36, "effective_density_of_conduction_states_at_300_K_per_cm3": 5.5e+18, "conduction_bottom_at": "Γ", "distance_to_the_next_conduction_band_eV": 2.98, "hole_mass_mₑ": 3.4, "hole_density_of_states_mass_mₑ": 11, "effective_density_of_valence_states_at_300_K_per_cm3": 9.1e+20, "valence_top_at": "L", "distance_to_the_next_valence_band_eV": 0.0}, "structure": {"origin_choice": 2, "cell": {"a": 9.952}, "sites": [["Tl", "16c", 0, 0, 0], ["Ba", "8b", 0.375, 0.375, 0.375], ["O", "32e", 0.2306, 0.2306, 0.2306]], "relaxed_in": "r²SCAN", "starting_structure": "a calculated one from the Open Quantum Materials Database"}, "ground_state": {"method": "r²SCAN", "program": "dft", "energy_above_hull_meV_per_atom": 56, "magnetic_order": "none"}, "notes_on_the_results": {"notes": ["Two bands meet at the valence top, to within 5 meV.", "The gap of these bands, 1.07 eV, is well under HSE06's with spin–orbit coupling, 1.83, so their edges may be other states than the real ones, or have other shapes.", "The remaining notes are on the crystal's structure and ground state.", "The crystal lies 56 meV per atom above another structure of this formula, one from the Materials Project in space group Pnma.", "At its size, the gap in r²SCAN is typically 20 to 40% too narrow, by our tests, and can be under half the real one."], "on_the_method": {"known_error": "We have no test on bands as narrow as its holes', whose masses depend strongly on the functional, and whose real carriers often hop as small polarons."}}, "run_times": {"this_property": ["r²SCAN single point with band energies, 2 runs (14 atoms, 4×4×4 k-mesh): 13 s (bands at 16 k-points) and 13 s (bands at 14 k-points) on 4 vCPUs (Intel Xeon).", "r²SCAN single point with band energies, 4 runs (14 atoms, 4×4×4 k-mesh): from 9 s (bands at 109 k-points) to 29 s (bands at 320 k-points) on 16 vCPUs (Intel Xeon), summing to 76 s.", "BoltzTraP2, band interpolation and Boltzmann transport (14 atoms, 9 bands, 195 irreducible k-points): 10 s on 4 vCPUs (Intel Xeon).", "Together these used 23 vCPU-minutes."]}}